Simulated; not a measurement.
{"formula": "WFe3Ir4", "space_group": "C2/m", "property": "Mössbauer parameters", "of": {"nucleus": "193Ir"}, "method": {"name": "r²SCAN", "program": "dft", "known_error": "These runs use the DFT code's usual PAW data, as the ground state did."}, "notes": ["The hyperfine field rests on the calculated magnetic order, leaves out its orbital and dipolar parts, which can be as large, and isn't given as a value. It has hardly been tested at this nucleus, and may be several times off.", "Spin–orbit coupling is left out, which can move the gradients at and beside W and Ir. In our tests it moved some heavy elements' by next to nothing, and Bi's in Bi₂Se₃ by over half.", "The gradients are those of the magnetic state, whose order, uneven filling of the orbitals or slight distortion can give a site a gradient or an asymmetry that the structure's symmetry forbids.", "The remaining notes are on the crystal's structure and ground state.", "r²SCAN puts the magnetic metals Cr, Fe and Co too low in energy beside many of their compounds, so one that has been made can seem unstable, most of all where that element is among its competing phases.", "r²SCAN can give a metal moments that are too large, or that the real one lacks, and can choose the wrong order."], "values": {"sites": {"Ir1": {"isomer_shift_mm_per_s": 0.81, "quadrupole_splitting_mm_per_s": 1.41, "Vzz_1e21_V_per_m2": 9.14, "asymmetry": 0.01, "Vzz_axis": "at 39° to its shortest bond (to Fe)", "contact_hyperfine_field_T": null}, "Ir2": {"isomer_shift_mm_per_s": 0.59, "quadrupole_splitting_mm_per_s": 1.68, "Vzz_1e21_V_per_m2": 10.9, "asymmetry": 0.13, "Vzz_axis": "at 54° to its shortest bond (to Fe)", "contact_hyperfine_field_T": null}}, "mean_isomer_shift_mm_per_s": 0.7}, "structure": {"cell": {"a": 8.201, "b": 3.908, "c": 7.789, "beta": 118.42}, "sites": [["W", "2a", 0, 0, 0], ["Fe", "2c", 0, 0, 0.5], ["Fe", "4i", 0.4983, 0, 0.7494], ["Ir", "4i", 0.2486, 0, 0.8735], ["Ir", "4i", 0.2541, 0, 0.3769]], "relaxed_in": "r²SCAN", "starting_structure": "a calculated one from the Alexandria database"}, "ground_state": {"method": "r²SCAN", "program": "dft", "energy_above_hull_meV_per_atom": 88, "magnetic_order": "ferrimagnetic"}, "notes_on_the_results": {"notes": ["The parameters are for atoms at rest. Velocities are for the γ ray of 73 keV. The splitting has the sign of eQVzz, for the ground level's tabulated quadrupole moment Q of +751 mb (Stone, IAEA, INDC(NDS)-0833, 2021). A site's number counts its element's sites in the structure's order.", "At Ir1 the calculation gives a contact hyperfine field of −10.8 T, counted as positive along the crystal's net spin moment.", "At Ir2 the calculation gives a contact hyperfine field of −7.4 T, counted as positive along the crystal's net spin moment.", "By Löwdin's projections in the DFT code, Ir1's d orbitals hold 8.00 electrons, and dxy + dx²−y² − (dxz + dyz)/2 − dz² is −0.05, with z along the axis of Vzz; Ir2's d orbitals hold 8.05 electrons, and dxy + dx²−y² − (dxz + dyz)/2 − dz² is −0.07, with z along the axis of Vzz. These counts move charge from anions to cations, so they compare only between sites with like neighbours, and to about 0.03 electron. A positive imbalance makes Vzz more positive, but uneven p orbitals, which aren't counted, often outweigh it.", "The isomer shift is against Ir metal, from the density at the nucleus by a straight line that is fitted to the measured shifts of 7 sites. So few sites make the known error itself unsure, and five of them are complex ions, which we calculated in salts of our own choice."]}, "run_times": {"this_property": ["r²SCAN single point with electric field gradients (8 atoms, 3,600 k-points, spin-polarised): 95 s on 16 vCPUs (Intel Xeon).", "r²SCAN single point with electric field gradients on a coarser k-mesh as a check (8 atoms, 1,792 k-points, spin-polarised): 1.9 min on 16 vCPUs (Intel Xeon).", "r²SCAN single point (8 atoms, 980 k-points, spin-polarised): 1.7 min on 16 vCPUs (Intel Xeon).", "Together these used 83 vCPU-minutes."]}}